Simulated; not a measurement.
{"formula": "CsTiCl3", "space_group": "C2/m", "property": "band gap and magnetic moments under pressure", "method": {"name": "r²SCAN+U+rVV10 (U = 1.4 eV on Ti), from cells of slightly less and more volume with the shape and atoms relaxed, at 0 K", "program": "dft", "known_error": "In our tests of r²SCAN on nine mostly stiff crystals without moments, the gap's dE/d ln V was on average 1.0 eV from the measured one and its dE/dP 7 meV per GPa, though a soft crystal's error per GPa can be many times that, and those tests say nothing of a magnet's slopes."}, "notes": ["The remaining notes are on the crystal's structure and ground state.", "In our tests on five chlorides and bromides, the gap in r²SCAN with a U was up to 1.5 eV too narrow.", "r²SCAN+U+rVV10 can choose the wrong magnetic order, or give one to a crystal that really has none.", "With a U, an order of the d orbitals can distort a crystal far more than it really does."], "structure": {"cell": {"a": 12.568, "b": 7.193, "c": 12.31, "beta": 90.12}, "sites": [["Cs", "4i", 0.333, 0, 0.1226], ["Cs", "4i", 0.3334, 0, 0.6267], ["Ti", "2a", 0, 0, 0], ["Ti", "2c", 0, 0, 0.5], ["Ti", "4i", 0.0004, 0, 0.2523], ["Cl", "4i", 0.1614, 0, 0.8741], ["Cl", "4i", 0.1628, 0, 0.3766], ["Cl", "8j", 0.0802, 0.2442, 0.1276], ["Cl", "8j", 0.0802, 0.2445, 0.6245]], "relaxed_in": "r²SCAN+U+rVV10 (U = 1.4 eV on Ti)", "starting_structure": "a calculated one from the Materials Project"}, "values": {"gap_slope_with_pressure_meV_per_GPa": -80.1, "gap_slope_with_log_volume_eV": 1.62, "least_direct_gap_slope_with_log_volume_eV": 1.49, "log_moment_slope_with_log_volume": 0.1, "hydrostatic_bulk_modulus_GPa": 20.2}, "ground_state": {"method": "r²SCAN+U+rVV10", "program": "dft", "energy_above_hull_meV_per_atom": 0, "band_gap_eV": 1.83, "magnetic_order": "antiferromagnetic"}, "notes_on_the_results": {"notes": ["With 2% less and more volume (steps of 0.02 in ln V), and the shape and atoms relaxed, in the same magnetic order, the pressure changes by +0.43 and −0.38 GPa, which is a bulk modulus of 20.2 GPa. Each 1% of volume changes a by 0.37%, b by 0.35% and c by 0.28%, and the angles too.", "The r²SCAN+U+rVV10 gap changes by −33 meV when squeezed and by +32 meV when stretched, so dE/d ln V is 1.62 eV and dE/dP is −80.1 meV per GPa.", "The least direct gap changes by −30 meV when squeezed and by +29 meV when stretched, so its dE/d ln V is 1.49 eV and its dE/dP is −73.5 meV per GPa.", "The integral of the spin density's size, which is 0.40 μB per atom, changes by −0.21% when squeezed and by +0.20% when stretched, so d ln m/d ln V is 0.10.", "The remaining notes are on the crystal's structure and ground state.", "The crystal's relaxation began in space group P6_3/mmc with 10 atoms in the primitive cell, and didn't keep that symmetry."]}, "run_times": {"this_property": ["r²SCAN+U+rVV10 relaxation in a fixed cell, 9 runs (40 atoms, 40 k-points, spin-polarised): from 2.1 min (2 steps) to 6.5 min (4 steps) on 16 vCPUs (AMD EPYC), summing to 35 min.", "r²SCAN+U+rVV10 single point with band energies, 3 runs (40 atoms, 40 k-points, bands at 21 k-points, spin-polarised): 70 s to 2.1 min each on 16 vCPUs (AMD EPYC), summing to 5.0 min.", "Together these used 11 vCPU-hours."]}}